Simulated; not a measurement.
{"formula": "GdZn3", "space_group": "Cmcm", "property": "electric field gradients and quadrupole couplings", "method": {"name": "r²SCAN", "program": "dft", "known_error": "In our tests on 74 crystals, none a known magnet or with a U, 83 quadrupole couplings lay typically 10% from the measured ones, but small ones can be far off, and in four salts with nearly degenerate d orbitals Fe's Mössbauer splittings were mostly 1.6 to 3 times too large."}, "notes": ["The gradients are for atoms at rest. Vzz is the tensor's principal value of largest size. A coupling is the size of eQVzz/h, for the isotope's tabulated quadrupole moment Q (Stone, IAEA, INDC(NDS)-0833, 2021). A site's number counts its element's sites in the structure's order.", "Spin–orbit coupling is left out, which can move the gradients at and beside Gd. In our tests it moved some heavy elements' by next to nothing, and Bi's in Bi₂Se₃ by over half.", "The gradient at Gd is less sure than the known error says: in our tests on three metals, Gd's was 0.4 to 1.6 times the measured one.", "The gradients are those of the magnetic state, whose order, uneven filling of the orbitals or slight distortion can give a site a gradient or an asymmetry that the structure's symmetry forbids. Where it makes a site's atoms differ, the largest is given. An NQR line leaves out the hyperfine field of that order, which would split it.", "The remaining notes are on the crystal's structure and ground state.", "r²SCAN can choose the wrong magnetic order in a metal."], "caution": "Some of these results are doubtful; see the notes after them.", "values": {"sites": {"Gd": {"Vzz_1e21_V_per_m2": 4.79, "asymmetry": 0.64, "isotope": "155Gd", "quadrupole_coupling_size_MHz": 147, "highest_NQR_line_MHz": 78.4}, "Zn1": {"Vzz_1e21_V_per_m2": 1.19, "asymmetry": 0.84, "Vzz_axis": "along c", "isotope": "67Zn", "quadrupole_coupling_size_MHz": 3.51, "highest_NQR_line_MHz": 0.953}, "Zn2": {"Vzz_1e21_V_per_m2": -2.31, "asymmetry": 0.23, "isotope": "67Zn", "quadrupole_coupling_size_MHz": 6.82, "highest_NQR_line_MHz": 2.02}}}, "structure": {"cell": {"a": 4.41, "b": 10.125, "c": 6.56}, "sites": [["Gd", "4c", 0, 0.092, 0.25], ["Zn", "4c", 0, 0.7951, 0.25], ["Zn", "8f", 0, 0.3777, 0.0598]], "relaxed_in": "r²SCAN", "starting_structure": "a calculated one from the Open Quantum Materials Database"}, "ground_state": {"method": "r²SCAN", "program": "dft", "energy_above_hull_meV_per_atom": 0, "magnetic_order": "ferromagnetic"}, "notes_on_the_results": {"notes": ["At Gd, a coarser mesh of k-points may change the gradient by up to a quarter, or by 0.04 × 10²¹ V/m² where it is small.", "Where the asymmetry is near 1, Vzz's sign and axis say little.", "The remaining notes are on the crystal's structure and ground state.", "The crystal's relaxation began in space group Pnma with 16 atoms in the primitive cell, and ended within 0.03 Å of the higher symmetry of space group Cmcm.", "Learned potentials relaxed some other structures of this formula and put them higher, and DFT didn't calculate them, so one may still be lower."]}, "run_times": {"this_property": ["r²SCAN single point with electric field gradients, 2 runs (16 atoms, spin-polarised): 60 s (320 k-points) and 1.7 min (660 k-points) on 16 vCPUs (AMD EPYC)."]}}